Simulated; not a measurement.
{"formula": "Zn2SnSiN4", "space_group": "I-4", "property": "lattice thermal conductivity", "of": {"temperature_K": 300}, "method": {"name": "the phonons' Boltzmann equation with three-phonon, four-phonon and isotope scattering, and wave-like tunnelling between branches, on forces from r²SCAN", "program": "The DFT code, phono3py 4.13 and FourPhonon 1.3, with our own scripts for the force constants", "known_error": "In our test of r²SCAN near 300 K on 44 crystals that are bonded in three dimensions, it lay typically 13% above single crystals' measured values and 50% above polycrystals', and one in ten was off by a factor of 2."}, "notes": ["Sn and Si are ordered here on sites with like surroundings, over which a real sample may mix them at random. The conductivity is the ordered model's. Scattering by disorder is left out, so the disordered alloy's may be several times lower, above all where it mixes unlike masses.", "The conductivity is a mean over directions, for the perfect lattice as it is at 0 K, whether or not that survives to this temperature.", "The force constants were fitted to the forces in 178 randomly displaced supercells, with Born charges found by perturbation theory with r²SCAN.", "The strongest bonds set the cubic forces' share, which says little of a loosely held atom.", "The carriers' medians are weighted by the heat that each mode carries, and that of the free path needn't be the product of the other two. These medians follow whichever modes still carry the heat, so more scattering can raise them.", "Branches are counted from the lowest at each wavevector.", "The phonons' mesh has 1,210 wavevectors, and a listed mode's share of the heat is that of all its equivalent wavevectors together. The modes nearest Γ also stand for the longer waves that the mesh misses, so their shares, and those of the lowest frequencies, depend on the mesh.", "The grains' walls are taken to scatter every phonon. The values by axis within one grain include tunnelling.", "An element's sites are numbered in the order in which the structure lists them.", "Wavevectors q are in the reciprocal axes of the conventional cell.", "The values leave out spin–orbit coupling.", "The remaining notes are on the crystal's structure and ground state.", "The gap in r²SCAN is typically 20 to 30% too narrow, by our tests."], "structure": {"cell": {"a": 4.589, "c": 8.936}, "sites": [["Zn", "2a", 0, 0, 0], ["Zn", "2c", 0, 0.5, 0.25], ["Sn", "2b", 0, 0, 0.5], ["Si", "2d", 0, 0.5, 0.75], ["N", "8g", 0.2197, 0.2762, 0.8626]], "relaxed_in": "r²SCAN", "starting_structure": "a calculated one from the Open Quantum Materials Database"}, "values": {"conductivity_W_per_m_K": 41, "conductivity_by_axis_W_per_m_K": {"a": 41, "b": 41, "c": 42}, "isotopically_pure_conductivity_W_per_m_K": 45, "conductivity_in_100_nm_grains_W_per_m_K": 12, "conductivity_by_axis_within_one_100_nm_grain_W_per_m_K": {"a": 13, "b": 13, "c": 12}, "frequency_below_which_heat_is_carried_in_100_nm_grains_cm-1": {"50%": 97, "90%": 160}, "percent_of_heat_by_the_lowest_three_branches_in_100_nm_grains": 87, "lattice_thermal_diffusivity_mm2_per_s": 17, "isochoric_heat_capacity_MJ_per_m3_K": 2.45, "heat_carriers": {"median_free_path_nm": 280, "median_speed_km_per_s": 3.9, "median_lifetime_ps": 62, "percent_of_heat_capacity_that_carries_half_the_heat": 0.67}, "frequency_below_which_heat_is_carried_cm-1": {"50%": 74, "90%": 118}, "percent_of_heat_by_frequency_cm-1": {"0 to 40": 13, "40 to 60": 22, "60 to 80": 20, "80 to 100": 24, "100 to 120": 13, "120 to 140": 4, "over 140": 4}, "percent_of_heat_by_branch": {"1": 36, "2": 28, "3": 31, "4": 1, "5": 1, "6": 0, "7 to 24": 2}, "modes_that_carry_the_most_heat": [{"branch": 3, "at": "q = (1/11, 0, 0)", "equivalent_wavevectors": 4, "frequency_cm-1": 43, "speed_km_per_s": 6.5, "lifetime_ps": 230, "percent_of_heat": 5.8}, {"branch": 3, "at": "q = (1/11, 0, 1/5)", "equivalent_wavevectors": 8, "frequency_cm-1": 73, "speed_km_per_s": 7.0, "lifetime_ps": 100, "percent_of_heat": 5.6}, {"branch": 2, "at": "q = (1/11, 0, 0)", "equivalent_wavevectors": 4, "frequency_cm-1": 31, "speed_km_per_s": 4.6, "lifetime_ps": 270, "percent_of_heat": 3.4}, {"branch": 3, "at": "q = (1/11, 1/11, 1/5)", "equivalent_wavevectors": 8, "frequency_cm-1": 92, "speed_km_per_s": 7.1, "lifetime_ps": 60, "percent_of_heat": 3.0}, {"branch": 3, "at": "q = (0, 0, 1/5)", "equivalent_wavevectors": 2, "frequency_cm-1": 49, "speed_km_per_s": 6.5, "lifetime_ps": 190, "percent_of_heat": 2.9}, {"branch": 1, "at": "q = (1/11, 0, 1/5)", "equivalent_wavevectors": 8, "frequency_cm-1": 30, "speed_km_per_s": 3.1, "lifetime_ps": 250, "percent_of_heat": 2.6}, {"branch": 3, "at": "q = (1/11, 1/11, 0)", "equivalent_wavevectors": 4, "frequency_cm-1": 66, "speed_km_per_s": 6.8, "lifetime_ps": 98, "percent_of_heat": 2.5}, {"branch": 1, "at": "q = (1/11, 0, 0)", "equivalent_wavevectors": 4, "frequency_cm-1": 28, "speed_km_per_s": 4.2, "lifetime_ps": 200, "percent_of_heat": 2.2}], "heat_capacity_weighted_anharmonic_linewidth_percent_of_frequency": 0.76, "cubic_forces_at_classical_thermal_displacements_percent_of_harmonic": 14, "four_phonon_percent_of_heat_carrying_phonons_scattering": 5, "tunnelling_percent_of_conductivity": 0}, "ground_state": {"method": "r²SCAN", "program": "dft", "energy_above_hull_meV_per_atom": 26, "magnetic_order": "none"}, "notes_on_the_results": {"notes": ["The conductivity would be 5% higher without four-phonon scattering, and unchanged in the relaxation-time approximation.", "Our own correction for the longest sound waves, which phono3py's mesh samples poorly, gives 15% of the conductivity.", "By the fitted force constants, the lowest optical mode at Γ is 162 cm⁻¹, moving the atoms mostly perpendicular to c, with 78% of its kinetic energy on Zn (59% on Zn2 and 18% on Zn1) and 15% on Sn; and the lowest mode of the waves that double the cell, at q = (1/2, 1/2, 0), is 106 cm⁻¹, moving the atoms mostly perpendicular to c, with 59% of its kinetic energy on Sn and 32% on Zn (23% on Zn1). A mode can be low because its atoms are heavy, so these shares needn't show which atom is held most loosely.", "A separate calculation of its harmonic spectrum, by frozen waves, found no imaginary mode at its own wavevectors."]}, "run_times": {"this_property": ["Drawing of randomly displaced supercells: 2 s on 4 vCPUs (AMD EPYC).", "r²SCAN single point, 158 runs: from 10 s (24 atoms, 16 k-points) to 24 s (40 atoms, 12 k-points) on 4 vCPUs (AMD EPYC), summing to 43 min.", "r²SCAN single point, 24 runs: from 9 s (40 atoms, 16 k-points) to 20 s (40 atoms, 45 k-points) on 16 vCPUs (AMD EPYC), summing to 4.5 min.", "r²SCAN DFPT permittivity and Born charges with their ground state (8 atoms, 144 k-points, further k-points of its own for the field's response): 16 s on 16 vCPUs (AMD EPYC).", "phono3py and FourPhonon, phonon Boltzmann transport with three-phonon scattering and randomly sampled four-phonon processes, after a fit of force constants to given forces (8 atoms, 1,210 three-phonon q-points): 2.5 min on 16 vCPUs (Intel Xeon).", "Together these used 4.8 vCPU-hours."]}}